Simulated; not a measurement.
{"material": "amorphous As₃₁Se₅₈Te₁₁", "nominal_atomic_percent": {"As": 31.0, "Se": 58.0, "Te": 11.0}, "how_its_cells_were_made": "A learned potential (a NEP) cooled 6 melts of about 100 atoms (starting temperature 1200 K) at 0.7 K/ps, under 0.3 GPa, and another, PET-MAD, annealed them. VASP, in r²SCAN+rVV10 without spin, then relaxed each glass's atoms and volume at 0 K. The melts were cooled under a load, which was chosen to bring six trial glasses near their measured densities. So fast a quench leaves more disorder than a real glass has, and the composition may really crystallise or unmix.", "cells": 6, "density": {"method": "The volume that VASP's r²SCAN+rVV10 gave after the learned potential's quench.", "known_error": "It was about 4% under the measured density in 32 chalcogenide glasses and films.", "g_per_cm3": 4.58}, "thermal_conductivity": {"method": "Calculated by the harmonic theory of Allen and Feldman, in r²SCAN+rVV10 without spin, by our plane-wave PAW DFT code. That relaxed each cell's atoms again at its volume, to 0.003 eV/Å, and found its force constants by perturbation theory, at 300 eV and Γ. They were interpolated to 4×4×4 wavevectors, with the long-ranged forces of the Born charges. Those forces are left out in cells 4 and 6, where the filled and empty levels at that k-point, which may be a defect's, lie within 0.5 eV, and the levels there are smeared by 0.05 eV. A mode's diffusivity sums its couplings to the others by the heat flux, and we gave that sum's delta function a Gaussian's standard deviation of 0.35 to 0.37 meV, which is four spacings of the lower half of the modes. The modes have Bose–Einstein statistics, and the structure is frozen at every temperature. Anharmonicity, the long free paths of sound waves, any electrons' heat and a film's interfaces are left out.", "known_error": "It usually reads low, and it failed its check on changes. For about 35 chalcogenide glasses and films at room temperature, it gave a median of about 0.75 of the measured value, and 0.6 to 1.15 for eight in ten. Most bulk selenides read about 0.7, as did Ge₂Sb₂Te₅, the best-measured film, while one laboratory's films and two Te-rich glasses mostly read high. It followed the changes among bulk Ge–Ga–Se glasses, but among like tellurides it did worse than assuming none. Other temperatures are unchecked, and many such glasses soften or crystallise below 600 K.", "numerical_tests": "In tests on about ten chalcogenide cells, another k-point moved the value at 300 K by up to 4%, and the recommended 500 eV by about 1% at most. Leaving out the Born charges' forces lowered it by 2 to 6%. VASP's force constants, with our own sum, gave 7% more in one cell. Twice the atoms moved GeSe₂'s by −1 ± 3%.", "cautions": ["Some of these results are doubtful; see the notes after them."], "at_300_k_w_per_m_k": 0.144, "its_standard_error_over_the_cells": 0.003, "by_cell_at_300_k_w_per_m_k": {"1": 0.146, "2": 0.144, "3": 0.136, "4": 0.154, "5": 0.147, "6": 0.138}, "thermal_diffusivity_at_300_k_mm2_per_s": 0.11, "by_temperature_w_per_m_k": {"100 K": 0.131, "150 K": 0.139, "200 K": 0.142, "250 K": 0.143, "300 K": 0.144, "400 K": 0.145, "500 K": 0.146, "600 K": 0.146}, "notes_on_the_results": {"cautions": ["In cells 1, 2 and 4, some interpolated modes away from Γ are imaginary, and are left out."]}}, "minimum_thermal_conductivity": {"method": "Cahill and Pohl's formula, for comparison, with the speeds of sound from Voigt's averages of VASP's r²SCAN+rVV10 elastic constants. For those a learned potential proposed how the ions follow a strain.", "known_error": "It reads high. For about 35 chalcogenides, the value at 300 K was a median 1.3 times the measured one, and 1.1 to 2.1 for eight in ten. Such cells' Young's moduli average about 14% under the measured ones, so the speeds are probably a little low.", "longitudinal_and_transverse_speeds_km_per_s": [2.11, 1.09], "at_300_k_w_per_m_k": 0.24, "at_high_temperature_w_per_m_k": 0.25}, "thermodynamics": {"method": "Our harmonic sums over the same r²SCAN+rVV10 modes of our DFT code, at constant volume.", "known_error": "They weren't checked against measurements. They leave out anharmonicity, expansion, the glass transition and the configurational entropy.", "heat_capacity_j_per_g_k": {"100 K": 0.217, "150 K": 0.254, "200 K": 0.272, "250 K": 0.281, "300 K": 0.287, "400 K": 0.293, "500 K": 0.295, "600 K": 0.297}, "vibrational_entropy_at_300_k_j_per_k_and_mole_of_atoms": 43.6, "zero_point_energy_mev_per_atom": 24.6}, "vibrations": {"method": "Our sums over the same harmonic r²SCAN+rVV10 modes and Allen–Feldman diffusivities of our DFT code, with the cells pooled. A participation ratio is 1 where all atoms share a mode's energy equally.", "known_error": "They weren't checked against measurements. In four cells of various glasses, VASP's wavenumbers agreed within about 5 cm⁻¹ (root mean square). So small a cell describes the lowest band poorly, and overstates a localised mode's participation ratio.", "columns": ["per cent of the modes", "their mean diffusivity in mm²/s", "per cent of the conductivity at 300 K", "their mean participation ratio at Γ", "per cent of the infrared intensity at Γ, by the Born charges of cells 1, 2, 3 and 5"], "by_wavenumber_per_cm": {"0 to 20": [3.6, 0.418, 14.5, 0.41, 0.5], "20 to 40": [10.3, 0.259, 25.5, 0.48, 2.1], "40 to 60": [11.7, 0.188, 20.9, 0.47, 3.1], "60 to 80": [11.2, 0.138, 14.5, 0.44, 4.1], "80 to 100": [10.1, 0.101, 9.6, 0.39, 4.2], "100 to 120": [8.0, 0.063, 4.7, 0.31, 4.2], "120 to 140": [5.1, 0.029, 1.4, 0.18, 2.1], "140 to 160": [2.2, 0.013, 0.3, 0.1, 3.6], "160 to 180": [1.4, 0.011, 0.1, 0.05, 6.8], "180 to 200": [4.1, 0.025, 0.9, 0.11, 15.8], "200 to 220": [7.9, 0.037, 2.5, 0.18, 24.6], "220 to 240": [9.3, 0.033, 2.7, 0.2, 14.7], "240 to 260": [8.7, 0.022, 1.6, 0.16, 8.2], "260 to 280": [5.7, 0.016, 0.8, 0.12, 4.9], "280 to 300": [0.5, 0.002, 0.0, 0.04, 1.0], "300 to 320": [0.1, 0.0, 0.0, 0.02, 0.2]}}, "dielectric_response": {"method": "Perturbation theory in r²SCAN+rVV10 by our DFT code, on one shifted k-point, with the ions' part from the harmonic modes at Γ. One soft mode can dominate that part in a cell, so these are medians over cells 1, 2, 3 and 5.", "known_error": "These weren't checked against measurements, and defect levels in a quenched cell's gap can inflate them. In 99 chalcogenide cells the electronic constant was a median 6% above that of a method in VASP, and the static one 9%. In cells 2, 3 and 5, the program warned that the k-points may be too few for this response.", "electronic_dielectric_constant": 9.37, "static_dielectric_constant": 17.3, "mean_born_charges_e": {"As": 1.77, "Se": -1.08, "Te": 0.79}}, "run_times": ["r²SCAN+rVV10 relaxation, perturbation theory with a field and Allen–Feldman sums in our DFT code, 4 runs (98 to 102 atoms): 871 to 1,161 s each on 16 vCPUs (AMD EPYC).", "r²SCAN+rVV10 relaxation, perturbation theory and Allen–Feldman sums in our DFT code, 2 runs (102 atoms): 1,073 to 1,518 s each on 16 vCPUs (AMD EPYC)."]}